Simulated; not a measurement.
{"property": "migration barrier of a dopant or an impurity", "host": "YF3", "host_structure": "orthorhombic", "guest": "Li", "defect": "interstitial Li", "charge": 1, "unpaired_electrons": 0, "choice_of_charge": "Only this charge was tried. It needn't be the stable one at a given Fermi level.", "definition": "The highest point of the lowest path that was found on which the guest can travel without end in at least one direction, counted from the defect's lowest form (a form is a relaxed local minimum), at a fixed charge and spin. As for diffusion in equilibrium, the path needn't pass through that form, though a guest that starts there has to get out of it first. The guest may take a host atom's site while that atom stays beside it (within 3.3 Å for the lowest form, unless the path has a lower one, and about 4.6 Å on the way, or 0.3 Å more in the larger cell). It leaves out the energy to form the defect, and any trapping at others.", "method": "Plane-wave PAW DFT in our DFT code, on the host's r²SCAN lattice, with the supercell fixed and all atoms free. Forms were relaxed from many starts and joined by climbing-image elastic bands, in r²SCAN at 420 eV, in 64 sites with one mean-value k-point. The search then went on from its low forms and hops in 256 sites with the Γ point. In all it took 86 relaxations and 44 bands in r²SCAN. r²SCAN's barrier is from single points on the deciding structures, at 520 eV with one mean-value k-point. HSE06's adds to each of those the change from r²SCAN to HSE06 in the 64-site cell, where both relaxed the forms and the bands. HSE06 had no search of its own. The barrier has no spin polarisation. Single points at 420 eV, with the searches' k-points, then tested the lowest form and the highest saddle against r²SCAN's triplet and, if that lay under 2.5 eV above, against a start with opposite spins. Warnings about magnetism can come from those. A charged cell has a uniform background, and no correction, which would nearly cancel in a barrier. There is no zero-point, thermal, spin–orbit or added dispersion term.", "known_errors": "Against measured barriers of interstitials, r²SCAN missed 13 in covalent semiconductors, mostly silicon, by 0.11 eV on average (at worst 0.75 too low); 5 of H, Li and He in TiO₂, SnO₂ and In₂O₃ by 0.42 eV on average (at worst 1.15 too low); and 10 loosely measured ones, most in nitrides, by 0.43 eV on average (at worst 1.15 too low). HSE06 did about as well. None was of a halogen or in HfO₂, ZrO₂ or Al₂O₃, and a measured barrier can include trapping or be along a harder direction. The search can miss a lower form or path. A second one, with other random starts and twice the effort, moved 3 of 97 barriers by over 0.1 eV. VASP, on the same structures, came within 0.02 eV of 18 r²SCAN barriers of closed-shell defects in hosts with a gap, on average, and 0.11 at worst.", "migration_barrier_eV": {"r2SCAN": 1.1, "HSE06": 1.08}, "r2SCAN_barrier_is_for_travel": "along [0 1 0]", "directions": {"about": "These are r²SCAN's as relaxed, and those by extent count from form A. Directions and planes are in the conventional cell, and stand for their equivalents, which together may span more dimensions than one path does. All but the lowest had a lighter search, and so are upper bounds.", "r2SCAN_barriers_by_extent_of_travel_eV": {"along [0 1 0]": 1.11, "in all three dimensions": 1.57}}, "path": {"about": "Structures and energies here are r²SCAN's as relaxed, before the final single points, and energies count from form A. A letter stands for all of a form's copies by symmetry, and a hop may be taken either way. Up to five of the lowest forms are listed, with those on the path. Other atoms than those named may lie well off their sites.", "forms": {"A": {"r2SCAN_energy_eV": 0.0, "is": "Li between the sites. Nearest to the guest are 6 F at 1.81 to 2.07 Å."}, "B": {"r2SCAN_energy_eV": 1.05, "is": "Li between the sites. Nearest to the guest are 4 F at 1.69 to 1.87 Å and 1 F at 2.08 Å."}}, "hops": [{"hop": 1, "between": ["A", "B"], "largest_moves": "Li by 1.9 Å", "r2SCAN_energies_along_it_eV": [0.0, 0.17, 0.76, 1.1, 1.05]}, {"hop": 2, "between": ["B", "B"], "largest_moves": "Li by 1.1 Å", "r2SCAN_energies_along_it_eV": [1.05, 1.08, 1.11, 1.08, 1.05], "is_the_highest": true}], "a_sequence_of_hops_that_repeats": [1, 2, 1], "at_the_highest_saddle": "Nearest to the guest are 4 F at 1.73 to 1.80 Å."}, "r2SCAN_as_relaxed_by_sites_in_the_supercell_eV": {"64": 1.17, "256": 1.11, "64, for the larger cell's form and saddle": 1.16}, "structures": {"about": "The cells are the host's r²SCAN ones. The atoms are those within 4.5 Å of the guest, in Å from it, as r²SCAN relaxed them. The saddle needn't lie beside the lowest form.", "space_group": "Pnma (62)", "conventional_cell_ang": [[6.374, 0.0, 0.0], [0.0, 6.862, 0.0], [0.0, 0.0, 4.377]], "supercell_ang": [[12.748, 0.0, -8.754], [-12.748, 0.0, -8.754], [0.0, 13.723, 8.754]], "lowest_form": ["Li 0.00 0.00 0.00", "F -0.21 -1.73 -0.50", "F 0.22 1.73 0.50", "F -0.91 -0.44 1.59", "F 0.92 0.44 -1.59", "F -1.95 0.42 -0.54", "F 1.96 -0.42 0.54", "Y -0.91 1.78 -2.13", "Y 0.92 -1.78 2.12", "Y -2.37 -1.79 0.30", "Y 2.38 1.78 -0.30", "F -1.06 -0.42 -2.80", "F 1.06 0.42 2.80", "Y -0.81 1.76 2.56", "Y 0.81 -1.76 -2.56", "F -0.98 -2.99 1.67", "F 0.99 2.99 -1.67", "F -2.10 2.98 -0.57", "F 2.10 -2.98 0.57", "F -2.98 1.70 1.79", "F 2.98 -1.70 -1.79", "F -3.32 -1.71 -1.78", "F 3.32 1.71 1.78", "F -1.08 -3.01 -2.75", "F 1.08 3.01 2.75", "F -4.17 -0.43 0.52", "F 4.18 0.43 -0.52", "F -1.04 3.86 1.67", "F 1.05 -3.86 -1.67", "Y -3.98 1.71 -0.26", "Y 3.99 -1.71 0.26", "F -3.09 1.69 -2.58", "F 3.10 -1.69 2.57", "F -2.12 0.41 3.84", "F 2.12 -0.41 -3.84", "F -0.15 -1.73 4.06", "F 0.16 1.73 -4.06", "F -2.13 -3.88 -0.52", "F 2.14 3.88 0.51"], "highest_saddle": ["Li 0.00 0.00 0.00", "F -1.71 0.00 -0.25", "F 0.62 -1.25 1.07", "F 0.62 1.25 1.07", "F 1.33 0.00 -1.21", "F -0.42 -2.06 -1.24", "F -0.42 2.06 -1.24", "Y -0.73 0.00 -2.39", "Y 2.64 0.00 0.75", "Y -0.54 0.00 2.72", "F -2.37 -1.25 2.07", "F -2.37 1.25 2.07", "F 2.74 -2.11 -0.10", "F 2.74 2.11 -0.10", "F 1.69 0.00 3.03", "Y 0.89 -3.43 0.15", "Y 0.89 3.43 0.15", "F -1.29 -3.42 0.81", "F -1.29 3.43 0.81", "F -2.56 -1.31 -2.41", "F -2.56 1.31 -2.41", "F 0.73 -1.27 -3.49", "F 0.73 1.27 -3.49", "Y -3.76 0.00 0.71", "F -0.38 -2.18 3.21", "F -0.38 2.18 3.21", "F -3.55 -2.14 -0.10", "F -3.55 2.14 -0.10", "Y -2.28 -3.42 -1.51", "Y -2.28 3.42 -1.51", "F 1.87 -3.41 -2.16", "F 1.87 3.41 -2.16", "F 1.88 -3.41 2.22", "F 1.88 3.41 2.22"]}, "warnings_in_any_run_including_those_set_aside": {"cutoff_below_recommended": "The cutoff of 420 eV is below the recommended 500 eV.", "neb_end_point": "The last end point is at least 1.019 eV higher than another geometry on the same side of the energy maximum, so the barrier from this end point is underestimated.", "lost_moment": "An atom or the cell lost its initial magnetic moment."}, "run_times": ["a first look at one charge, with several r²SCAN relaxations side by side, in our DFT code (65 atoms): 78 s on 16 vCPUs (AMD EPYC).", "a stretch of the search, which is many r²SCAN relaxations and elastic bands, in our DFT code, 2 runs (65 to 257 atoms): 1,431 to 1,865 s each on 16 vCPUs (AMD EPYC).", "r²SCAN single point, in our DFT code, 2 runs (65 atoms): 16 to 19 s each on 16 vCPUs (AMD EPYC).", "r²SCAN single point, at the higher cutoff and on the finer mesh, in our DFT code, 3 runs (257 atoms): 77 to 91 s each on 16 vCPUs (AMD EPYC).", "relaxations in r²SCAN and then in HSE06, in our DFT code (65 atoms): 43 s on 16 vCPUs (AMD EPYC).", "elastic bands in r²SCAN and then in HSE06, with their ends' relaxations, in our DFT code, 2 runs (65 atoms): 178 to 208 s each on 16 vCPUs (AMD EPYC).", "HSE06 single point, in our DFT code (65 atoms): 31 s on 16 vCPUs (AMD EPYC).", "r²SCAN single points that test a closed shell against spin-polarised states, in our DFT code, 3 runs (65 to 257 atoms): 46 to 307 s each on 16 vCPUs (AMD EPYC)."]}